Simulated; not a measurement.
{"formula": "Na3AlBi2", "space_group": "Ibam", "property": "band gap", "method": {"name": "HSE06, without phonons or spin–orbit coupling, but for the values that name the coupling", "program": "dft", "known_error": "In our tests on 56 compounds of Tl, Pb or Bi, HSE06 without spin–orbit coupling missed the measured gap by 0.5 eV on average, and was usually too wide."}, "notes": ["The change that spin–orbit coupling makes to the gap is from HSE06 made self-consistent with it.", "The gap with the coupling is the one to compare with measurement.", "In our tests on 16 gaps under 4 eV, HSE06 with the coupling was 0.2 eV narrower than measured on average, and it can be 1 eV narrower in an ionic crystal.", "The remaining notes are on the crystal's structure and ground state.", "The ground state's two gaps alone don't show whether spin–orbit coupling has inverted the bands."], "caution": "Some of these results are doubtful; see the notes after them.", "structure": {"cell": {"a": 6.647, "b": 15.221, "c": 6.872}, "sites": [["Na", "4a", 0, 0, 0.25], ["Na", "8j", 0.2649, 0.3256, 0], ["Al", "4b", 0.5, 0, 0.25], ["Bi", "8j", 0.2088, 0.6155, 0]], "relaxed_in": "r²SCAN+rVV10", "starting_structure": "a calculated one, made by putting other elements into a structure from the Materials Project or the Crystallography Open Database and relaxing it with the learned potential PET-OMat"}, "values": {"band_gap_eV": 0.7, "gap_type": "direct", "valence_top_at": "Γ", "conduction_bottom_at": "Γ", "least_direct_gap_eV": 0.7, "band_gap_with_spin_orbit_eV": 0.16, "least_direct_gap_with_spin_orbit_eV": 0.16}, "ground_state": {"method": "r²SCAN+rVV10", "program": "dft", "energy_above_hull_meV_per_atom": 12, "band_gap_eV": 0.69, "band_gap_with_spin_orbit_eV": 0.19, "magnetic_order": "none"}, "notes_on_the_results": {"notes": ["In so narrow a gap the coupling may have inverted the bands, which this calculation doesn't check.", "The remaining notes are on the crystal's structure and ground state.", "The crystal's relaxation moved far from the starting structure."]}, "run_times": {"this_property": ["HSE06 single point with band energies, 3 runs (12 atoms): from 15 s (16 k-points, bands at 5 k-points) to 39 s (48 k-points, bands at 4 k-points) on 16 vCPUs (Intel Xeon), summing to 70 s.", "HSE06+SOC single point with band energies, 4 runs (12 atoms, 32 k-points): from 98 s (bands at 1 k-point) to 4.7 min (bands at 5 k-points) on 32 vCPUs (Intel Xeon), summing to 11 min.", "Together these used 6.4 vCPU-hours."]}}